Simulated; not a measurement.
{"formula": "Mn5O8", "space_group": "C2/m", "property": "surface energy and band edges", "of": {"face": "(1 1 0)", "termination": "O, with O at 0.29 Å and Mn at 0.56 Å beneath it as cut"}, "method": {"name": "r²SCAN+U (U = 1.7 eV on Mn) on a slab, with HSE06 for the band edges that are marked so", "program": "dft", "known_error": "Magnets with a gap are untested, and on ten faces of other crystals ionisation energies were on average 0.8 eV too low in r²SCAN and 0.4 eV off in HSE06, and up to 1.7 and 1.1 too low. No slab in those tests had a U."}, "notes": ["The slab was started in the crystal's magnetic order, and no other was tried at the face.", "The band edges are the crystal's own, and leave out the face's states in the gap.", "The moments are sizes, for each element's outermost atoms, however deep those lie. Each is within a sphere whose radius is about 0.4 of its atom's shortest bond, so a change in that bond at the face changes the value by that alone.", "The cut breaks 14.5 Mn–O (1.85 to 2.11 Å) bonds per nm², for the two new faces together.", "With a U, the d or f electrons at a face may have several states, and no other was sought.", "The slab is bare and stoichiometric. A learned potential (PET-OMat) chose its cut and starting positions, from which r²SCAN+U relaxed it, with its middle held. A reconstruction may have been missed.", "The remaining notes are on the crystal's structure and ground state.", "In our tests on oxides, the gap in r²SCAN with a U missed measured ones by 0.5 eV on average, and was about as often too wide as too narrow.", "r²SCAN+U can choose the wrong magnetic order, or give one to a crystal that really has none."], "structure": {"cell": {"a": 10.358, "b": 5.731, "c": 4.876, "beta": 109.28}, "sites": [["Mn", "2a", 0, 0, 0], ["Mn", "4h", 0, 0.2595, 0.5], ["Mn", "4i", 0.2809, 0, 0.8439], ["O", "4i", 0.1026, 0, 0.4073], ["O", "4i", 0.3944, 0, 0.5643], ["O", "8j", 0.1097, 0.2252, 0.8942]], "relaxed_in": "r²SCAN+U (U = 1.7 eV on Mn)", "starting_structure": "a measured one from the Crystallography Open Database", "slab": {"atoms": 130, "thickness_A": 24.7, "surface_cell": {"a": 4.88, "b": 11.43, "gamma": 82.7}}}, "values": {"surface_energy_J_per_m2": 1.12, "ionisation_energy_eV": 6.45, "electron_affinity_eV": 4.92, "ionisation_energy_hse06_eV": 6.95, "electron_affinity_hse06_eV": 4.5, "gap_at_face_eV": 1.18, "empty_surface_states_below_conduction_bottom_eV": 0.35, "tensile_surface_stress_averaged_over_directions_N_per_m": 1.7, "outer_atoms_move_out_from_slab_middle_A": {"O": -0.12}, "moment_within_spheres_of_topmost_atoms_μB": {"Mn": 3.13}, "their_moment_within_spheres_in_the_crystal_μB": {"Mn": 4.11}}, "ground_state": {"method": "r²SCAN+U", "program": "dft", "energy_above_hull_meV_per_atom": 0, "magnetic_order": "antiferromagnetic", "kind_of_order_is_decided_in_this_method": false}, "run_times": {"this_property": ["The learned potential PET-OMat, first guess at the structure, which DFT may not use (26 atoms): 8 s on 4 vCPUs (Intel Xeon).", "The learned potential PET-OMat, screening and relaxations of candidate slabs, 5 runs: from 68 s (at most 96 atoms, 1 face) to 6.2 min (at most 200 atoms, 7 faces) on 16 vCPUs, summing to 16 min.", "r²SCAN+U relaxation in a fixed cell, 6 runs (spin-polarised, cell with vacuum): from 47 s (52 atoms, 12 k-points, 4 steps) to 8.8 min (130 atoms, 12 k-points, 6 steps) on 16 vCPUs (AMD EPYC), summing to 19 min.", "r²SCAN+U single point, 12 runs (spin-polarised): from 10 s (26 atoms, 60 k-points) to 5.0 min (130 atoms, 15 k-points, cell with vacuum) on 16 vCPUs (AMD EPYC), summing to 16 min.", "r²SCAN+U single point with band energies, 3 runs (spin-polarised, cell with vacuum): from 4.5 min (78 atoms, 20 k-points, bands at 28 k-points) to 11 min (130 atoms, 15 k-points, bands at 18 k-points) on 16 vCPUs (AMD EPYC), summing to 21 min.", "r²SCAN+U single point with band energies (26 atoms, 30 k-points, bands at 1 k-point, spin-polarised): 17 s on 4 vCPUs (AMD EPYC).", "HSE06 single point with band energies (26 atoms, 30 k-points, bands at 8 k-points, spin-polarised): 62 s on 16 vCPUs (AMD EPYC).", "HSE06 single point (52 atoms, 9 k-points, spin-polarised, cell with vacuum): 40 min on 16 vCPUs (AMD EPYC).", "HSE06 single point, 2 runs (78 atoms, 6 k-points, spin-polarised, cell with vacuum): 72 to 95 min each on 32 vCPUs (AMD EPYC).", "Together these used 119 vCPU-hours.", "These runs were for 3 cuts of its faces together."]}}